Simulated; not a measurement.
{"formula": "ScZr2Cu", "space_group": "I4/mmm", "property": "magnetic ground state among collinear orders", "method": {"name": "r²SCAN", "program": "dft", "known_error": "On metals with no moment on V to Ni or in an f shell in our tests, it told rightly whether a magnet has a net moment or is an antiferromagnet in 4 of 7, gave moments to 7 of 18 that have no magnetic order, and made weak magnets' moments several times too large. Its competing phases and elements may have used any of our builds. Put on one zero, their energies agreed within 0.13 meV per atom in nine of ten, but about one magnetic run in fifty ended in another state."}, "notes": ["The moments are spins alone, and a site's is that within a sphere whose radius is about 0.4 of its atom's shortest bond.", "A label such as Zr2 counts that element's sites, in the structure's order.", "The polarisation is averaged over about 0.1 eV."], "caution": "Some of these results are doubtful; see the notes after them.", "structure": {"cell": {"a": 4.539, "c": 15.685}, "sites": [["Sc", "4e", 0, 0, 0.1443], ["Zr", "4c", 0, 0.5, 0], ["Zr", "4e", 0, 0, 0.36], ["Cu", "4d", 0, 0.5, 0.25]], "relaxed_in": "r²SCAN", "starting_structure": "a calculated one from the Alexandria database"}, "values": {"magnetic_order": "ferromagnetic", "kind_of_order_is_decided_in_this_method": false, "net_moment_μB_per_formula_unit": 0.24, "magnetisation_T": 0.034, "site_moments_μB": {"Sc": 0.05, "Zr2": 0.09}, "spin_polarisation_at_fermi_level_percent": 3, "list_of_orders": [{"order": "parallel spins", "energy_meV_per_magnetic_atom": 0}, {"order": "no moments", "energy_meV_per_magnetic_atom": 1.3}]}, "ground_state": {"method": "r²SCAN", "program": "dft", "energy_above_hull_meV_per_atom": 50}, "notes_on_the_results": {"notes": ["By their coarse meshes of k-points, the list's energies can be several meV off.", "The magnetic order is undecided, since the lowest states are too close to rank with confidence. The values are for one of them. DFT often gives a metal weak moments that the real one lacks, so this one's may not be real.", "No state is clearly lower than this one, of those found from eight collinear starts. The list's distances and energies, per magnetic atom, are from rougher runs with fewer k-points, on the structure relaxed from parallel spins. With the full k-points, and relaxed only where that promised a gain, the best other state lies 1.2 meV per magnetic atom higher. One rougher run, whose opposed spins are slight within the atomic spheres, ended 0.2 meV per magnetic atom above parallel spins, and isn't counted among the other states. The atoms that count as magnetic here are all of the Sc and half of the Zr."]}}